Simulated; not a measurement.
{"formula": "AgTaO3", "space_group": "R3c", "property": "an insulator's band gap by Slater's half-occupation idea, a semilocal stand-in for GW", "method": {"name": "the DFT-1/2 method, starting from the crystal as relaxed in r²SCAN", "program": "VASP 6.6.1; Quantum ESPRESSO 7.5 for the free atoms' tabulated potentials", "run_in": "PBEsol-1/2", "in_general": "Ferreira, Marques and Teles's method (2008) adds to PBEsol the change in an atom's potential on losing half an electron, cut off to give the widest gap. It is self-consistent, without spin–orbit coupling. Quantum ESPRESSO's atomic code gives that change in the potential, and VASP the levels. Our own scripts trim the change, add it to the PAW data, choose the shells and radii, and find the band edges.", "caveats": ["Its base functional and its rule for d shells were kept here partly because the alternatives overshot measured gaps further, and this crystal may have been among those compared."]}, "notes": ["In plain PBEsol, the valence top's projection on the atoms' orbitals is 58% Ag d and 41% O p. Half an electron was taken from each of Ag 4d and O 2p."], "values": {"band_gap_in_PBEsol-1/2_in_eV": 4.0, "excess_of_the_least_direct_gap_over_the_band_gap_in_PBEsol-1/2_in_eV": 0.09}, "structure": {"cell": {"a": 5.522, "c": 13.766}, "sites": [["Ag", "6a", 0, 0, 0], ["Ta", "6a", 0, 0, 0.2511], ["O", "18b", -0.0006, 0.4417, 0.4982]], "relaxed_in": "r²SCAN", "starting_structure": "a measured one from the Crystallography Open Database"}, "notes_on_the_results": {"notes": ["Band gap in PBEsol-1/2, by VASP, on the structure that r²SCAN gave: 4.00 eV, indirect, from a point near k = (0.53, 0, 0.11) to Γ. The least direct gap is 4.10 eV, at the zone-boundary point k = (0, 0.5, 1). Here k is in the reciprocal axes of the conventional cell.", "The radii were scanned on a coarser k-mesh, where plain PBEsol gives a gap of 1.89 eV. With Ag 4d's potential cut off at 1.39, 1.62 and 1.90 Å, the gap is 3.81, 3.94 and 3.55 eV, against 1.99 without it, so 1.56 Å was taken, at the peak of a curve through those. With O 2p's potential cut off at 1.15, 1.34 and 1.57 Å, the gap is 3.82, 3.98 and 3.55 eV, against 2.00 without it, so 1.30 Å was taken, at the peak of a curve through those.", "With the correction, the projection is 54% Ag d and 45% O p at the valence top, and 38% Ag s, 29% Ta d and 19% O s at the conduction bottom. Only 48% of the bottom projects on the atoms' orbitals, so much of it lies outside their spheres, which those shares don't show.", "Band gap in r²SCAN itself, by our DFT code in the ground state: 2.34 eV, indirect, from a point near k = (0.53, 0, 0.11) to the zone-boundary point k = (0, 0.5, 1)."]}, "run_times": {"this_calculation": ["VASP, PBEsol-1/2 ground state and band-edge search, with the coarser runs that choose the correction (10 atoms, 4×4×4 k-mesh): 6.2 min on 16 vCPUs (AMD EPYC)."]}}